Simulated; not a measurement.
{"formula": "Tl2TcF7", "space_group": "C2/c", "property": "magnetic ground state among collinear orders", "method": {"name": "r²SCAN", "program": "dft", "known_error": "On insulators without a U in our tests, it told rightly whether a magnet has a net moment or is an antiferromagnet in 124 of 135, missed measured ordered moments by 0.4 μB on average, and gave an order to 9 of 22 that really have none. Its competing phases and elements may have used any of our builds. Put on one zero, their energies agreed within 0.13 meV per atom in nine of ten, but about one magnetic run in fifty ended in another state."}, "notes": ["The moments are spins alone, and a site's is that within a sphere whose radius is about 0.4 of its atom's shortest bond. That holds only a third to three quarters of a 4d or 5d ion's spin.", "A label such as F3 counts that element's sites, in the structure's order.", "The values with spin–orbit coupling rest on a further run, with no atom moved and the spins started along c. All the others leave it out."], "caution": "Some of these results are doubtful; see the notes after them.", "values": {"magnetic_order": "antiferromagnetic", "kind_of_order_is_decided_in_this_method": false, "net_moment_μB_per_formula_unit": 0.0, "site_moments_μB": {"Tc": [1.15, -1.15], "F3": [0.09, -0.09]}, "with_spin_orbit": {"sizes_of_spin_moments_μB": {"Tc": 1.14}}, "without_it_on_the_same_k_points": {"sizes_of_spin_moments_μB": {"Tc": 1.15}}, "list_of_orders": [{"order": "the ground state's order (spins opposed in half of the Tc–Tc pairs at 5.14 Å and none at 5.69 Å)", "energy_meV_per_magnetic_atom": -0.4}, {"order": "spins opposed in all of the Tc–Tc pairs at 5.14 Å and half at 5.69 Å", "energy_meV_per_magnetic_atom": -0.4}, {"order": "spins opposed in all of the Tc–Tc pairs at 5.14 Å and all at 5.69 Å", "energy_meV_per_magnetic_atom": -0.1}, {"order": "spins opposed in half of the Tc–Tc pairs at 5.14 Å and half at 5.69 Å", "energy_meV_per_magnetic_atom": -0.1}, {"order": "parallel spins", "energy_meV_per_magnetic_atom": 0}]}, "structure": {"cell": {"a": 14.287, "b": 6.314, "c": 10.054, "beta": 134.25}, "sites": [["Tl", "8f", 0.161, 0.1911, 0.2432], ["Tc", "4e", 0, 0.711, 0.25], ["F", "4e", 0, 0.4032, 0.25], ["F", "8f", 0.0821, 0.0376, 0.9088], ["F", "8f", 0.0889, 0.2945, 0.6688], ["F", "8f", 0.1604, 0.3802, 0.9907]], "relaxed_in": "r²SCAN", "starting_structure": "a calculated one from the Alexandria database"}, "ground_state": {"method": "r²SCAN", "program": "dft", "energy_above_hull_meV_per_atom": 50}, "notes_on_the_results": {"notes": ["By their coarse meshes of k-points, the list's energies can be several meV off.", "The lowest orders that were compared lie within 1 meV per magnetic atom of each other, so in this method the crystal would order only below about 10 K, if at all, unless other pairs of spins couple more strongly.", "The magnetic order is undecided, since the lowest states are too close to rank with confidence. One of them has a net moment of 2.0 μB per formula unit, and the values are for another. Spins are opposed in half of the Tc–Tc pairs at 5.14 Å and in none at 5.69 Å. The spins form (110) layers 2.3 to 3.1 Å apart, two up and two down.", "This is the lowest state found from ten collinear starts. The list's distances and energies, per Tc, are from rougher runs with fewer k-points, on the structure relaxed from parallel spins. With the full k-points, and relaxed only where that promised a gain, this state lies 0.4 meV per Tc below parallel spins. Relaxing this order promised next to no gain, so its structure is the one to which the parallel start relaxed. The gap depends on the order: in r²SCAN and on the same k-points, another state, with a net moment of 2.0 μB per formula unit, has a gap that is 0.14 eV narrower. The list leaves out further states, from 0.0 up.", "Without a U, the gap in r²SCAN of a compound with moments on an open d shell can be several times too narrow."]}}